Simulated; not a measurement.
{"property": "binding of a point defect to a dislocation", "host": "GaSb", "host_structure": "zinc-blende", "dislocation": "30° Shockley partial", "burgers_vector": "1/6⟨112⟩, 2.50 Å long", "line": "⟨110⟩", "glide_plane": "{111}", "core": "Ga core", "form": "glide set, with its core atoms paired along the line", "defect": "Ge in place of Ga", "series": ["Substitutes for Ga, and its vacancy, at the 30° Shockley partial (Ga core) in GaSb, by defect", "Ge in place of Ga at the dislocations of GaSb, by dislocation"], "definition": "The defect's energy in the perfect crystal less that at its best place found at the core, each over the same cell without it, so that a positive value means attraction. The defect is defined by the atoms added and removed, and may take any shape. The main value has the Fermi level at the middle of each method's own gap, and on each side the charge that HSE06 makes stable there, among those found. The cores' own bands keep their filling.", "cell": "A periodic cell of 576 atoms, 17.3 Å long along the line, has two straight dislocations of opposite sign, joined by a ribbon of intrinsic stacking fault. Each lies 21 Å from the nearest other, and the cell was strained to cancel its mean stress, except along the line. The two cores are chemically unlike, and can carry opposite charges, which shifts each one's electrostatic potential. One dislocation takes the defect.", "method": "Plane-wave PAW DFT in our DFT code, at 0 K, with no vibrations or spin–orbit coupling. Every run has a cutoff of 330 eV (the middle of its fade, and below the program's default for many elements), with our DFT code's larger frozen core for Sb, and Gaussian smearing of 0.01 eV. r²SCAN relaxed the structures, at its own lattice. The values in HSE06 and a dielectric-dependent r²SCAN hybrid (6.4% exact exchange, which is 1/ε∞ in r²SCAN) are single points on those. Each supercell's energy follows our DFT code's search for lower electronic states, magnetic ones included. The reference is a perfect supercell of 576 atoms with the same length along the line. Forces are under 0.02 eV/Å, at the k-point (¼, ¼, ¼). Charged cells have Kumagai and Oba's correction, with r²SCAN's static permittivity (a mean of 16.8), and the two cells are aligned by the potential at the atoms farthest from the cores. A charge counts only where our own test finds its carriers bound to the defect, and not spread through the cell or along a core. A carrier that only a hybrid's own relaxation would trap is missed.", "search": "At the core the learned potential PET-MAD made 62 relaxations, from unlike sites and from random leaps. At each charge of the main search another learned potential relaxed 42 starts. DFT relaxed 9 structures: the lowest of those and some sites picked for their strain or bonding, and at other charges its own lowest and some with a bond opened. The perfect crystal was searched likewise, with 6 in DFT.", "known_errors": "This kind of calculation missed its small check against measurements. In Si, r²SCAN binds neutral O 44% and neutral B 90% more strongly than measured, and neutral Au 53% more weakly, though measurements average over sites. A weaker check of sites, mostly against images of nitride alloys, passed with 9 of 10: in eight cases in GaN, AlN and diamond (four from one experiment) r²SCAN puts the solute on the observed side of the core, as its size alone would, and in GaN it picks the dislocation that gathers more Al, but not the one that gathers more Mg. Binding energies in other hosts, and the charge levels, are unchecked. In 15 repeats, a cell with 1.8 times the atoms changed r²SCAN's binding by 0.025 eV (3%) on average, and by up to 0.08 eV (20%) for a charged dopant in GaAs. In 5, a longer line changed it by 0.016 eV (1%) on average. In 29 random cases, two searches from different seeds, one twice as wide and neither with exchanges of atoms, gave main values within 0.05 eV in 25. For a vacancy and an interstitial in SiC they differed by 0.6 and 0.7 eV (19 and 66%). In 6 cases the energy at some charge differed by over 0.1 eV, so the other charges and the levels are less sure. On 67 bindings in 14 semiconductors, r²SCAN in VASP differed by 0.024 eV (2%) on average, and at most by 0.18 eV (43%), for Cu in InP. That leaves out five in which VASP ended in another spin state, and those in which it gave no value. In 58 tests of r²SCAN, PBEsol and RPBE on small cells, these settings gave forces within 0.5% of those at 600 eV with the default cores.", "doubts": ["A charged defect's binding here includes the electrostatic potential of a charged line, which depends on the distance to the other core, and in a real crystal on its screening.", "Some of these results are doubtful; see the notes after them."], "charge": {"at_the_core": 1, "in_the_perfect_crystal": 1}, "binding_energy_eV": {"r²SCAN": 0.56, "HSE06": 0.59, "dielectric-dependent r²SCAN hybrid": 0.58}, "agreement": "All find attraction. They span 0.03 eV, or 5% of their mean size.", "by_charge": {"+1": {"r²SCAN at the core": "1 Ga + 3 Sb at 2.59–2.71 Å, 0.0 μB", "r²SCAN in the perfect crystal": "4 Sb at 2.68 Å, 0.0 μB", "binding_eV": {"r²SCAN": 0.56, "HSE06": 0.59}}, "0": {"r²SCAN at the core": "leaves electrons in a band", "r²SCAN in the perfect crystal": "4 Sb at 2.70 Å, 1.0 μB, and metastable, as freeing carriers to a band gains 0.26 eV"}, "−1": {"r²SCAN at the core": "leaves electrons in a band", "r²SCAN in the perfect crystal": "3 Sb + 3 Ga at 2.68–3.20 Å, 0.0 μB, and metastable, as freeing carriers to a band gains 0.94 eV"}}, "charge_levels": {"about": "Transitions between the charges that count, in eV above the perfect crystal's valence edge, so with no shallow, hydrogen-like ones. HSE06 has only the charges that r²SCAN makes stable, or nearly so, in or near its gap, at the core or in the crystal. The core's are given only within the window in which the clean core stays neutral, as judged by the clean array's bands and by opening a bond to trap two carriers.", "r²SCAN": {"crystal's_gap": 0.42, "in_the_perfect_crystal": "none found", "window": [0.09, 0.36], "at_the_core": "none found", "binding_eV_with_the_Fermi_level_at_the_window's_ends": [0.56, 0.56]}, "HSE06": {"crystal's_gap": 0.78, "in_the_perfect_crystal": "none found", "window": [0.1, 0.69], "at_the_core": "none found", "binding_eV_with_the_Fermi_level_at_the_window's_ends": [0.59, 0.59]}}, "by_place": {"about": "r²SCAN's binding at each unlike place that it relaxed, with the charge +1 there and in the perfect crystal.", "columns": ["x from the core's middle (Å)", "y", "the clean site's volume (% over the crystal's)", "nearest atoms", "binding (eV)"], "rows": [[0.1, 0.6, -5.2, "1 Ga + 3 Sb at 2.59–2.71 Å", 0.56], [0.0, 0.6, -4.7, "1 Ga + 3 Sb at 2.59–2.70 Å", 0.56], [-1.2, 4.1, -4.9, "4 Sb at 2.63–2.67 Å", 0.31], [2.0, -3.1, 5.0, "4 Sb at 2.69–2.74 Å", 0.04], [-11.2, 11.0, 0.1, "4 Sb at 2.68 Å", -0.01, "between the dislocations"]]}, "structures_in_r²SCAN": {"about": "Of the main states. Atoms are given in Å from the guest, with z along the line, and at the core y normal to {111}. The crystal's nearest neighbours are 2.66 Å apart. A Löwdin charge depends on its basis, and suits only a comparison of the two places.", "clean_core": {"period_ang": 8.67, "in_8.67_ang_of_line": {"rings_of_3_4_5_or_7_atoms": {"5": 3}, "atoms_without_their_four_usual_neighbours": {"Ga bonded to 1 Ga and 3 Sb": 2}}, "shortest_and_longest_bonds_ang": {"Ga–Sb": [2.61, 2.76], "Ga–Ga": [2.51, 2.51]}, "least_and_greatest_bond_angle_deg": [87, 130]}, "at_the_core": {"ang_from_the_core's_middle": 0.6, "side": "the extra half-plane's (compressed)", "clean_site's_Voronoi_volume_percent_over_the_crystal's": -5.2, "clean_site's_neighbours": {"Ga": 1, "Sb": 3}, "electron's_potential_energy_at_the_clean_site_over_the_far_atoms'_eV": 0.5, "nearest_atoms": "1 Ga + 3 Sb at 2.59–2.71 Å", "ang_off_its_site": 0.04, "host_atoms_that_moved_over_0.3_bonds": 0, "Lowdin_charge_e": -0.08, "moment_added_to_the_cell_muB": 0.0, "charge_correction_eV": 0.04, "atoms": ["Ge 0.00 0.00 0.00", "Ga -0.08 0.00 -2.58", "Sb 2.29 -1.16 0.55", "Sb 0.01 2.50 0.92", "Sb -2.15 -1.10 1.23", "Ga -3.62 -0.28 -0.86", "Ga -1.27 3.47 -1.17", "Ga 3.56 -0.30 -1.64", "Sb -2.36 -1.17 -3.01", "Sb -0.03 2.53 -3.31", "Ga 2.51 3.34 0.77", "Ga 1.93 -3.81 0.09", "Sb 2.08 -1.12 -3.73", "Ga 3.39 -0.21 2.83", "Sb -3.68 2.39 -0.99", "Ga -1.95 -3.76 1.71", "Sb 3.69 2.38 -1.42", "Sb -0.63 -4.61 -0.39", "Ga -1.24 3.28 3.18"]}, "in_the_perfect_crystal": {"nearest_atoms": "4 Sb at 2.68 Å", "ang_off_its_site": 0.0, "host_atoms_that_moved_over_0.3_bonds": 0, "Lowdin_charge_e": -0.07, "moment_added_to_the_cell_muB": 0.0, "charge_correction_eV": 0.04, "atoms": ["Ge 0.00 0.00 0.00", "Sb 0.00 2.68 0.00", "Sb -2.52 -0.89 0.00", "Sb 1.26 -0.89 2.19", "Sb 1.26 -0.89 -2.19", "Ga -1.27 3.54 -2.20", "Ga 1.24 -3.57 2.15", "Ga 3.78 0.02 2.15", "Ga -3.76 0.02 -2.20", "Ga 3.78 0.02 -2.15", "Ga 1.24 -3.57 -2.15", "Ga -1.27 3.54 2.20", "Ga -3.76 0.02 2.20", "Ga -2.49 -3.57 0.00", "Ga 2.54 3.54 0.00", "Ga -0.02 0.02 -4.35", "Ga -0.02 0.02 4.35"]}}, "notes_on_the_results": {"doubts": ["Our DFT code warned of gap_may_close in HSE06 and the dielectric-dependent r²SCAN hybrid."]}, "run_times": ["r²SCAN relaxation of the host alone in the dipole's cell, with a search for lower electronic states, in our DFT code (576 atoms): 65 s on one H100.", "a search of a defect's sites and shapes, with the learned potential PET-MAD, 2 runs (576 atoms): 222 to 254 s each on 16 vCPUs (AMD EPYC 9755).", "r²SCAN relaxation of the defect in the dipole's cell, with a search for lower electronic states, in our DFT code, 9 runs (576 atoms): 62 to 152 s each on one H100.", "relaxations with a learned potential, and not DFT, 6 runs (576 atoms): 5 to 8 s each on one shared H100.", "HSE06 single point of the defect in the dipole's cell, with a search for lower electronic states, in our DFT code, 2 runs (576 atoms): 129 to 131 s each on one H100.", "HSE06 single point of the host alone in the dipole's cell, with a search for lower electronic states, in our DFT code (576 atoms): 136 s on one H100.", "r²SCAN relaxation of carriers that the clean core traps, in the dipole's cell, with a search for lower electronic states, in our DFT code, 2 runs (576 atoms): 66 to 72 s each on one H100.", "HSE06 single point of carriers that the clean core traps, in the dipole's cell, with a search for lower electronic states, in our DFT code (576 atoms): 133 s on one H100.", "dielectric-dependent r²SCAN hybrid single point of the defect in the dipole's cell, with a search for lower electronic states, in our DFT code (576 atoms): 185 s on one H100.", "dielectric-dependent r²SCAN hybrid single point of the host alone in the dipole's cell, with a search for lower electronic states, in our DFT code (576 atoms): 178 s on one H100.", "r²SCAN relaxation of the host alone in the perfect supercell, with a search for lower electronic states, in our DFT code (576 atoms): 57 s on one H100.", "r²SCAN relaxation of the defect in the perfect supercell, with a search for lower electronic states, in our DFT code, 6 runs (576 atoms): 61 to 194 s each on one H100.", "HSE06 single point of the defect in the perfect supercell, with a search for lower electronic states, in our DFT code, 2 runs (576 atoms): 143 to 187 s each on one H100.", "HSE06 single point of the host alone in the perfect supercell, with a search for lower electronic states, in our DFT code (576 atoms): 136 s on one H100.", "dielectric-dependent r²SCAN hybrid single point of the defect in the perfect supercell, with a search for lower electronic states, in our DFT code (576 atoms): 169 s on one H100.", "dielectric-dependent r²SCAN hybrid single point of the host alone in the perfect supercell, with a search for lower electronic states, in our DFT code (576 atoms): 161 s on one H100."]}